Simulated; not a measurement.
{"formula": "CoMnSc2O6", "space_group": "P2_1/c", "property": "infrared spectrum", "method": {"name": "r²SCAN+U (U = 2.3 eV on Co and 1.7 eV on Mn), from the harmonic vibrations at Γ and the Born charges, with those charges from Berry phases, and with the electronic permittivity in HSE06", "program": "dft", "known_error": "In our tests of r²SCAN on 200 measured infrared and Raman lines of 41 crystals, half of the frequencies were within 1.6% and nine in ten within 7%, soft ones worst, but no intensity was compared with a measurement; none of those tests was on a magnet."}, "notes": ["In our tests HSE06's electronic permittivity was 5% below the measured one in MnO, and 7 to 25% below PBEsol+U's in four oxides.", "By symmetry, the optical modes are 12Ag + 12Bg, seen in Raman spectra alone; and 17Au + 16Bu, seen in infrared spectra alone.", "Only a few kinds of bond are examined in naming a mode's motion, so it may also stretch others.", "The lines are at their harmonic, transverse frequencies. Stability away from Γ wasn't calculated. Intensities are areas, averaged over directions and for a mole of the formula as it's written. A relative one has the largest as 100, and is null where symmetry forbids the line. Brackets give the direction of the field that is absorbed. Only the main shares of the kinetic energy are given.", "The remaining notes are on the crystal's structure and ground state.", "In our tests on oxides, the gap in r²SCAN with a U missed measured ones by 0.5 eV on average, and was about as often too wide as too narrow.", "r²SCAN+U can choose the wrong magnetic order, or give one to a crystal that really has none."], "caution": "Some of these results are doubtful; see the notes after them.", "values": {"infrared_active_lines": 33, "strongest_line_cm-1": 441, "its_intensity_km_per_mol": 1178, "total_intensity_km_per_mol": 10310, "highest_polar_longitudinal_frequency_cm-1": 757, "lines": [{"frequency_cm-1": 97, "symmetry": "Au (∥ b)", "relative_intensity": 1, "raman_active": false, "kinetic_energy": "O 46%, Sc 27%, Mn 17%"}, {"frequency_cm-1": 134, "symmetry": "Bg", "relative_intensity": null, "raman_active": true, "kinetic_energy": "O 60%, Sc 40%"}, {"frequency_cm-1": 141, "symmetry": "Bu (⊥ b)", "relative_intensity": 26, "raman_active": false, "kinetic_energy": "O 48%, Co 28%"}, {"frequency_cm-1": 148, "symmetry": "Ag", "relative_intensity": null, "raman_active": true, "kinetic_energy": "Sc 63%, O 37%"}, {"frequency_cm-1": 152, "symmetry": "Au (∥ b)", "relative_intensity": 2, "raman_active": false, "kinetic_energy": "Co 76%"}, {"frequency_cm-1": 187, "symmetry": "Bu (⊥ b)", "relative_intensity": 10, "raman_active": false, "kinetic_energy": "Co 57%, Sc 26%"}, {"frequency_cm-1": 194, "symmetry": "Au (∥ b)", "relative_intensity": 5, "raman_active": false, "kinetic_energy": "Sc 67%"}, {"frequency_cm-1": 201, "symmetry": "Bg", "relative_intensity": null, "raman_active": true, "kinetic_energy": "Sc 79%, O 21%"}, {"frequency_cm-1": 203, "symmetry": "Ag", "relative_intensity": null, "raman_active": true, "kinetic_energy": "Sc 73%, O 27%"}, {"frequency_cm-1": 206, "symmetry": "Bu (⊥ b)", "relative_intensity": 4, "raman_active": false, "kinetic_energy": "Co 45%, Sc 35%"}, {"frequency_cm-1": 214, "symmetry": "Au (∥ b)", "relative_intensity": 0, "raman_active": false, "kinetic_energy": "Co 63%, Sc 22%"}, {"frequency_cm-1": 221, "symmetry": "Ag", "relative_intensity": null, "raman_active": true, "kinetic_energy": "Sc 54%, O 46%"}, {"frequency_cm-1": 223, "symmetry": "Bu (⊥ b)", "relative_intensity": 47, "raman_active": false, "kinetic_energy": "Sc 48%, Mn 19%, Co 17%"}, {"frequency_cm-1": 258, "symmetry": "Bu (⊥ b)", "relative_intensity": 40, "raman_active": false, "kinetic_energy": "Co 31%, Sc 25%, O 22%"}, {"frequency_cm-1": 258, "symmetry": "Au (∥ b)", "relative_intensity": 9, "raman_active": false, "kinetic_energy": "Sc 49%, Co 30%"}, {"frequency_cm-1": 259, "symmetry": "Au (∥ b)", "relative_intensity": 20, "raman_active": false, "kinetic_energy": "O 51%, Mn 29%"}, {"frequency_cm-1": 278, "symmetry": "Au (∥ b)", "relative_intensity": 0, "raman_active": false, "kinetic_energy": "O 55%, Mn 24%"}, {"frequency_cm-1": 294, "symmetry": "Bu (⊥ b)", "relative_intensity": 69, "raman_active": false, "kinetic_energy": "Co 43%, O 38%"}, {"frequency_cm-1": 296, "symmetry": "Bg", "relative_intensity": null, "raman_active": true, "kinetic_energy": "O 56%, Sc 44%"}, {"frequency_cm-1": 303, "symmetry": "Au (∥ b)", "relative_intensity": 57, "raman_active": false, "kinetic_energy": "Co 39%, O 30%, Mn 24%"}, {"frequency_cm-1": 310, "symmetry": "Bg", "relative_intensity": null, "raman_active": true, "kinetic_energy": "Sc 67%, O 33%"}, {"frequency_cm-1": 319, "symmetry": "Ag", "relative_intensity": null, "raman_active": true, "kinetic_energy": "O 73%, Sc 27%"}, {"frequency_cm-1": 327, "symmetry": "Ag", "relative_intensity": null, "raman_active": true, "kinetic_energy": "Sc 64%, O 36%"}, {"frequency_cm-1": 334, "symmetry": "Bu (⊥ b)", "relative_intensity": 0, "raman_active": false, "kinetic_energy": "Mn 30%, Sc 30%, O 24%"}, {"frequency_cm-1": 334, "symmetry": "Bg", "relative_intensity": null, "raman_active": true, "kinetic_energy": "O 73%, Sc 27%"}, {"frequency_cm-1": 347, "symmetry": "Au (∥ b)", "relative_intensity": 11, "raman_active": false, "kinetic_energy": "O 73%, Sc 17%"}, {"frequency_cm-1": 359, "symmetry": "Ag", "relative_intensity": null, "raman_active": true, "kinetic_energy": "O 89%"}, {"frequency_cm-1": 371, "symmetry": "Bg", "relative_intensity": null, "raman_active": true, "kinetic_energy": "O 84%, Sc 16%"}, {"frequency_cm-1": 378, "symmetry": "Au (∥ b)", "relative_intensity": 6, "raman_active": false, "kinetic_energy": "O 53%, Sc 21%"}, {"frequency_cm-1": 383, "symmetry": "Bu (⊥ b)", "relative_intensity": 0, "raman_active": false, "kinetic_energy": "O 65%, Mn 20%"}, {"frequency_cm-1": 400, "symmetry": "Au (∥ b)", "relative_intensity": 9, "raman_active": false, "kinetic_energy": "O 53%, Mn 34%"}, {"frequency_cm-1": 415, "symmetry": "Bu (⊥ b)", "relative_intensity": 20, "raman_active": false, "kinetic_energy": "O 71%, Mn 18%"}, {"frequency_cm-1": 433, "symmetry": "Bu (⊥ b)", "relative_intensity": 37, "raman_active": false, "kinetic_energy": "O 46%, Mn 28%, Sc 19%"}, {"frequency_cm-1": 441, "symmetry": "Bu (⊥ b)", "relative_intensity": 100, "raman_active": false, "kinetic_energy": "O 52%, Mn 37%"}, {"frequency_cm-1": 449, "symmetry": "Bg", "relative_intensity": null, "raman_active": true, "kinetic_energy": "O 89%"}, {"frequency_cm-1": 450, "symmetry": "Au (∥ b)", "relative_intensity": 35, "raman_active": false, "kinetic_energy": "O 60%, Mn 28%"}, {"frequency_cm-1": 451, "symmetry": "Ag", "relative_intensity": null, "raman_active": true, "kinetic_energy": "O 100%"}, {"frequency_cm-1": 465, "symmetry": "Ag", "relative_intensity": null, "raman_active": true, "kinetic_energy": "O 94%"}, {"frequency_cm-1": 481, "symmetry": "Au (∥ b)", "relative_intensity": 45, "raman_active": false, "kinetic_energy": "O 85%", "motion": "stretches Mn–O"}, {"frequency_cm-1": 487, "symmetry": "Bu (⊥ b)", "relative_intensity": 80, "raman_active": false, "kinetic_energy": "O 78%, Mn 15%"}, {"frequency_cm-1": 491, "symmetry": "Bg", "relative_intensity": null, "raman_active": true, "kinetic_energy": "O 98%"}, {"frequency_cm-1": 494, "symmetry": "Ag", "relative_intensity": null, "raman_active": true, "kinetic_energy": "O 98%"}, {"frequency_cm-1": 513, "symmetry": "Au (∥ b)", "relative_intensity": 56, "raman_active": false, "kinetic_energy": "O 80%, Mn 15%"}, {"frequency_cm-1": 523, "symmetry": "Bu (⊥ b)", "relative_intensity": 56, "raman_active": false, "kinetic_energy": "O 88%", "motion": "stretches Mn–O"}, {"frequency_cm-1": 527, "symmetry": "Ag", "relative_intensity": null, "raman_active": true, "kinetic_energy": "O 99%"}, {"frequency_cm-1": 550, "symmetry": "Bg", "relative_intensity": null, "raman_active": true, "kinetic_energy": "O 98%"}, {"frequency_cm-1": 559, "symmetry": "Ag", "relative_intensity": null, "raman_active": true, "kinetic_energy": "O 100%", "motion": "stretches Mn–O"}, {"frequency_cm-1": 560, "symmetry": "Bu (⊥ b)", "relative_intensity": 3, "raman_active": false, "kinetic_energy": "O 81%, Mn 16%", "motion": "stretches Mn–O"}, {"frequency_cm-1": 562, "symmetry": "Au (∥ b)", "relative_intensity": 15, "raman_active": false, "kinetic_energy": "O 88%", "motion": "stretches Mn–O"}, {"frequency_cm-1": 582, "symmetry": "Bu (⊥ b)", "relative_intensity": 5, "raman_active": false, "kinetic_energy": "O 98%"}, {"frequency_cm-1": 593, "symmetry": "Au (∥ b)", "relative_intensity": 57, "raman_active": false, "kinetic_energy": "O 79%, Mn 16%", "motion": "stretches Mn–O"}, {"frequency_cm-1": 595, "symmetry": "Bg", "relative_intensity": null, "raman_active": true, "kinetic_energy": "O 100%"}, {"frequency_cm-1": 602, "symmetry": "Bg", "relative_intensity": null, "raman_active": true, "kinetic_energy": "O 89%"}, {"frequency_cm-1": 632, "symmetry": "Au (∥ b)", "relative_intensity": 1, "raman_active": false, "kinetic_energy": "O 81%, Mn 18%", "motion": "stretches Mn–O"}, {"frequency_cm-1": 632, "symmetry": "Bu (⊥ b)", "relative_intensity": 49, "raman_active": false, "kinetic_energy": "O 85%", "motion": "stretches Mn–O"}, {"frequency_cm-1": 655, "symmetry": "Ag", "relative_intensity": null, "raman_active": true, "kinetic_energy": "O 100%", "motion": "stretches Mn–O"}, {"frequency_cm-1": 664, "symmetry": "Bg", "relative_intensity": null, "raman_active": true, "kinetic_energy": "O 98%", "motion": "stretches Mn–O"}]}, "structure": {"cell": {"a": 5.009, "b": 5.35, "c": 8.937, "beta": 123.25}, "sites": [["Co", "2a", 0, 0, 0], ["Mn", "2d", 0.5, 0, 0.5], ["Sc", "4e", 0.2153, 0.0736, 0.7444], ["O", "4e", 0.1329, 0.1839, 0.436], ["O", "4e", 0.2432, 0.7052, 0.419], ["O", "4e", 0.4074, 0.0647, 0.2647]], "relaxed_in": "r²SCAN+U (U = 2.3 eV on Co and 1.7 eV on Mn)", "starting_structure": "a guess, made by putting other elements into a known structure and scaling its cell"}, "ground_state": {"method": "r²SCAN+U", "program": "dft", "energy_above_hull_meV_per_atom": 33, "magnetic_order": "ferromagnetic"}, "notes_on_the_results": {"notes": ["The second strongest line, at 487 cm⁻¹, is 80% as strong as the strongest, so a small error could make them change places.", "The Born charges, as means over directions and each element's atoms, are 2.35 for Co, 4.08 for Mn, 4.01 for Sc and −2.41 for O. A line's dipole needn't follow from the mean Born charges, since their principal values run from −3.73 to −1.45 for O."]}, "run_times": {"this_property": ["r²SCAN+U finite-difference Γ-point phonons with their ground state (20 atoms, 72 k-points, spin-polarised): 13 min on 16 vCPUs (Intel Xeon).", "r²SCAN+U single point with Berry-phase polarisation, 31 runs (20 atoms, 144 k-points, spin-polarised): 30 s to 2.2 min each on 16 vCPUs, summing to 38 min.", "HSE06 single point (20 atoms, 24 k-points, spin-polarised): 5.5 min on 16 vCPUs (Intel Xeon).", "HSE06 DFPT permittivity and Born charges with their ground state (20 atoms, 24 k-points, further k-points of its own for the field's response, spin-polarised): 20 min on 16 vCPUs (Intel Xeon).", "Together these used 20 vCPU-hours."]}}